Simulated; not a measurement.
{"formula": "Ag3Au12Sb", "space_group": "P4/mmm", "property": "Bader charges", "method": {"name": "r²SCAN, with Bader's analysis of the density", "program": "our DFT code", "known_error": "In our tests on over 100 crystals, our DFT code's and VASP's mean charges of an element differed by 0.01 e in the median, and by about 0.3 e at most, in perchlorates, where our DFT code's match a calculation with all the electrons."}, "notes": ["Sites are numbered by element in the order of the structure's list, and are given only where an element's atoms differ by 0.05 e or more.", "A Bader charge is not an oxidation state: in a salt it's usually smaller, and in an alloy it also counts how the atoms share the space.", "Our own script averages the atoms' charges, and gives any maximum of the density on a bond between two like atoms of a non-metal or metalloid to those atoms.", "Electrons between the atoms, as in an electride, count as an atom's unless the density has a maximum there.", "The values leave out spin–orbit coupling."], "structure": {"cell": {"a": 4.148, "c": 16.694}, "sites": [["Ag", "1a", 0, 0, 0], ["Ag", "2g", 0, 0, 0.2434], ["Au", "1c", 0.5, 0.5, 0], ["Au", "1d", 0.5, 0.5, 0.5], ["Au", "2h", 0.5, 0.5, 0.2428], ["Au", "4i", 0, 0.5, 0.1213], ["Au", "4i", 0, 0.5, 0.3655], ["Sb", "1b", 0, 0, 0.5]], "relaxed_in": "r²SCAN", "starting_structure": "a calculated one from the Alexandria database"}, "values": {"mean_charges_e": {"Ag": 0.3, "Au": -0.12, "Sb": 0.58}, "charges_of_unlike_sites_e": {"Au1": -0.1, "Au2": -0.24, "Au3": -0.09, "Au4": -0.1, "Au5": -0.14}, "mean_basin_volumes_Å3": {"Ag": 15.2, "Au": 18.5, "Sb": 19.3}}, "ground_state": {"method": "r²SCAN", "program": "our DFT code", "energy_above_hull_meV_per_atom": 40, "magnetic_order": "none"}, "run_times": {"this_property": ["Our DFT code, r²SCAN single point with Bader charges (16 atoms, 768 k-points): 29 s on 16 vCPUs (AMD EPYC)."]}}